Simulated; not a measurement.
{"property": "XPS core-level shifts at a defect", "host": "crystalline InGaZnO₄, with Ga and Zn ordered in rows", "formula": "InGaZnO4", "space_group": "P2/m", "defect": "Li on a site of Zn next to Sn on a site of In", "symbol": "Li_Zn–Sn_In(0)", "charge": 0, "series": ["Core-level shifts of Sn in crystalline InGaZnO₄, with Ga and Zn ordered in rows", "Core-level shifts of Li in crystalline InGaZnO₄, with Ga and Zn ordered in rows", "Core-level shifts of the host's atoms around a guest on a site of Zn next to Sn on a site of In in crystalline InGaZnO₄, with Ga and Zn ordered in rows"], "method": "Every value is calculated by DFT, and not measured, in the plane-wave PAW program VASP 6.6.1. The cell has 168 sites, on a lattice from r²SCAN in our DFT code, with one mean-value k-point, a cutoff of 410 eV, a finer grid for the density than usual and the PAW files Ga_d_GW, In_d, Li_GW, O, Sn_d and Zn. The start is the lowest state of this charge in an earlier search of many sites, shapes and spins, in r²SCAN and HSE06. Its relaxation is in the meta-GGA r²SCAN, as a closed shell. That state's bonds, charges and core levels are used to choose at most three atoms, within 5.5 Å of the defect. On that structure, r²SCAN, the screened hybrid HSE06 and the GGA PBEsol give each one's binding energy as the difference of two total energies (ΔSCF), without and with a whole core hole. Its electron leaves the cell, the valence electrons relax, and the atoms and the other core electrons are held. The hole has no spin, and there is no spin–orbit coupling. Such an energy holds a constant of the PAW file, so only its shift is given, from a reference in the same supercell. Our own code aligns each cell with the perfect one by its far atoms' core levels, and takes out the potential of a charged defect's images, as Kumagai and Oba's point charges (Phys. Rev. B 89, 195205) in the crystal's calculated static permittivity. Bader charges are from critic2, with the smooth valence density summed in the whole density's basins, so they can differ from all-electron ones. The warm-ups start from neutral atoms' density, which in a charged cell draws a harmless warning from VASP's mixer (BRMIX).", "definitions": "A positive shift is to a higher binding energy. It's that between two peaks of one sample, with one Fermi level, in the limit of few defects. A defect that moves the Fermi level also moves all the peaks together, which isn't counted. A charged defect's own potential is counted, with no screening by free carriers or by a nearby defect of the other sign. The initial-state part is from the Kohn–Sham core level in the ground state, and the screening part is the rest, which is negative where the electrons screen the hole better than at the reference. The final state is the one that an SCF with a closed shell reached, and there are no satellites, widths or intensities. Few atoms lie beside a dilute defect, so a shift doesn't show that its peak could be seen. A small v is a vacancy.", "lab_check": "This method missed its lab check, whose mark was a mean miss of 25%. On 36 shifts of a host's atom with one or two known bonds changed, r²SCAN's mean miss was 0.63 eV, or 56% of the measured shifts' mean size (59% in HSE06 and 52% in PBEsol). Of the 34 that were measured at 0.3 eV or more, it gave 33 the right sign and 1 almost no shift, but it gave the smaller shift of Si–H in silicon the wrong sign. All are lines of O, C, Si, Ge or As, so no metal's line was checked, and none was measured at a lone defect in a bulk crystal. They are of the same bond at a surface, at an interface or in a film, where its strain, screening and charge differ. Our shift was too large in 13 of the 14 where our defect was charged (mostly O–H), and too small in 15 of the 22 where it was neutral. On 6 shifts between two forms of a guest, mostly in heavily doped or implanted samples, r²SCAN's mean miss was 2.55 eV (89%), with every sign right. Most of that miss is from two shifts in SiO₂ between forms of opposite charge, which it made about 2.5 times too large.", "known_error": "In our tests in r²SCAN, a cell about twice as large moved 35 shifts at 16 charged defects by a mean 0.02 eV (1.5% of their mean size) and at most 0.08, and 12 shifts at 6 neutral ones by a mean 0.04 eV (6%) and at most 0.15, at a deep defect in silicon. A cutoff of 600 eV with harder PAW files for the light elements moved 20 shifts by a mean 0.01 eV (0.7%). Like atoms' core levels in the perfect cells differ by up to 0.04 eV, and mostly by under 0.01, so a shift of under 0.1 eV means little. Searching 61 defects again, with three times the random moves, found a lower state at 7 of their 183 stable charges (4%).", "lines": [{"line": "Sn 3d", "atom": "Sn1", "which": "the defect's own Sn", "neighbours_in_r²SCAN": "6 O at 2.05 to 2.14 Å", "Bader_charge_in_r²SCAN_e": 2.48, "against": "the line of Sn_Ga(+1) in the same crystal", "shift_eV": {"r²SCAN": -0.61, "HSE06": -0.65, "PBEsol": -0.61}, "agreement_between_methods": "The three methods agree on the sign. They span 0.04 eV, or 6% of their mean size.", "parts_in_r²SCAN_eV": {"initial_state": -0.59, "screening": -0.02}, "alignment_and_images_included_in_r²SCAN_eV": -0.4, "reference_sites_in_r²SCAN": [{"neighbours": "5 O at 1.97 to 2.12 Å", "Bader_charge_e": 2.44}]}, {"line": "Li 1s", "atom": "Li2", "which": "the defect's own Li", "neighbours_in_r²SCAN": "5 O at 1.96 to 2.42 Å", "Bader_charge_in_r²SCAN_e": 0.86, "against": "the line of Li_Zn(-1) in the same crystal", "shift_eV": {"r²SCAN": 0.34, "HSE06": 0.35, "PBEsol": 0.33}, "agreement_between_methods": "The three methods agree on the sign. They span 0.02 eV, or 6% of their mean size.", "parts_in_r²SCAN_eV": {"initial_state": 0.33, "screening": 0.01}, "alignment_and_images_included_in_r²SCAN_eV": 0.29, "reference_sites_in_r²SCAN": [{"neighbours": "5 O at 1.95 to 2.45 Å", "Bader_charge_e": 0.86}]}, {"line": "O 1s", "atom": "O6", "which": "the O whose bonds the defect changes most, or one of several such, which is on or near a site of its own, 2.0 Å from the nearest part of the defect", "neighbours_in_r²SCAN": "1 Li at 2.00 Å, 1 Sn at 2.05 Å and 2 In at 2.16 to 2.18 Å", "Bader_charge_in_r²SCAN_e": -1.29, "against": "the line of O on the same kind of site in the perfect crystal", "shift_eV": {"r²SCAN": 0.03, "HSE06": 0.05, "PBEsol": 0.0}, "shift_from_the_mean_line_of_all_its_sites_eV": {"r²SCAN": -0.2, "HSE06": -0.19, "PBEsol": -0.24}, "agreement_between_methods": "The three methods agree that it's within 0.1 eV of zero. They span 0.05 eV.", "parts_in_r²SCAN_eV": {"initial_state": -0.03, "screening": 0.06}, "alignment_and_images_included_in_r²SCAN_eV": -0.03, "reference_sites_in_r²SCAN": [{"share": 0.25, "neighbours": "2 Ga at 1.88 to 2.15 Å and 2 Zn at 1.97 to 1.98 Å", "Bader_charge_e": -1.3, "shift_from_the_mean_eV": 0.07}, {"share": 0.25, "neighbours": "2 Ga at 1.89 to 1.90 Å and 2 Zn at 1.99 to 2.34 Å", "Bader_charge_e": -1.3, "shift_from_the_mean_eV": 0.27}, {"is_this_atom's": true, "share": 0.25, "neighbours": "1 Zn at 1.98 Å and 3 In at 2.15 to 2.17 Å", "Bader_charge_e": -1.28, "shift_from_the_mean_eV": -0.24}, {"share": 0.25, "neighbours": "1 Ga at 1.94 Å and 3 In at 2.21 to 2.23 Å", "Bader_charge_e": -1.3, "shift_from_the_mean_eV": -0.1}]}], "structure_in_r²SCAN": {"shape": "One Sn lies on a 6-fold site of In, with 6 O at 2.05 to 2.14 Å. One Li lies on a 5-fold site of Zn, with 5 O at 1.96 to 2.42 Å. Those two atoms are 3.52 Å apart. The site of In that holds Sn is of kind 1 of 2, which has 6 O at 2.17 to 2.23 Å in the perfect crystal.", "largest_force_eV_per_Å": 0.02, "triplet_above_the_closed_shell_at_this_structure_and_k_point_eV": 2.6, "nearest_and_most_shifted_atoms": {"columns": "atom, x, y and z (Å from the defect's middle), Bader charge (e), and initial-state shift (eV; Ga 2p, Li 1s, O 1s, Sn 3d and Zn 2p) from its own site in the perfect crystal, or for one of the defect's own atoms from its reference", "rows": ["Sn1 0.001 0.940 -1.489 +2.48 -0.59", "Li2 0.000 -0.939 1.489 +0.86 +0.33", "O3 0.054 0.976 1.911 -1.32 -0.56", "O4 1.701 -1.858 1.886 -1.32 -0.55", "O5 -1.716 -1.935 1.749 -1.32 -0.58", "O6 -0.027 -0.864 -0.512 -1.29 -0.03", "O7 -1.597 1.846 -0.513 -1.28 +0.40", "O8 1.600 0.078 -2.514 -1.29 +0.35", "O9 0.026 2.767 -2.508 -1.29 +0.41", "O10 1.572 1.870 -0.395 -1.30 +0.33", "O11 -1.578 0.054 -2.634 -1.31 +0.32", "O12 0.074 -0.910 3.908 -1.31 -0.48", "Ga13 0.040 0.965 3.961 +1.93 -0.25", "Ga14 1.683 -1.867 3.950 +1.93 -0.25", "Zn15 -1.625 -1.884 4.016 +1.34 -0.22", "Zn16 -1.625 1.875 1.510 +1.33 -0.06"]}, "references": {"Li_Zn(-1)": "One Li lies on a 5-fold site of Zn, with 5 O at 1.95 to 2.45 Å.", "Sn_Ga(+1)": "One Sn lies on a 5-fold site of Ga, with 5 O at 1.97 to 2.12 Å."}, "primitive_cell_Å": ["6.6346 0.0248 0.0275", "-1.6479 2.8543 0.0000", "1.6985 0.9806 8.6074"], "supercell_matrix": [[-2, -3, 1], [0, 3, -1], [-1, -3, -1]], "nearest_image_Å": 13.2}, "run_times": ["r²SCAN relaxation in VASP, with core levels and a triplet's single point, 3 runs (168 atoms): 1,771 to 3,264 s each on 16 vCPUs (AMD EPYC, Intel Xeon).", "r²SCAN relaxation of the perfect cell in VASP, with core levels (168 atoms): 1,183 s on 16 vCPUs (AMD EPYC).", "r²SCAN single point in VASP, and its Bader charges in critic2, 4 runs (168 atoms): 724 to 2,211 s each on 16 vCPUs (AMD EPYC).", "r²SCAN single points without a core hole and with each, in VASP, from a semilocal warm-up, 4 runs (168 atoms): 1,573 to 4,838 s each on 16 vCPUs (AMD EPYC).", "HSE06 single point without a core hole, in VASP, from a semilocal warm-up, 4 runs (168 atoms): 2,766 to 3,777 s each on 16 vCPUs (AMD EPYC, Intel Xeon).", "HSE06 single point with a core hole, in VASP, from a semilocal warm-up, 9 runs (168 atoms): 2,471 to 3,961 s each on 16 vCPUs (AMD EPYC, Intel Xeon).", "PBEsol single points without a core hole and with each, in VASP, from a semilocal warm-up, 4 runs (168 atoms): 537 to 3,202 s each on 16 vCPUs (AMD EPYC, Intel Xeon).", "PBEsol single point without a core hole, in VASP, from a semilocal warm-up (168 atoms): 293 s on 16 vCPUs (AMD EPYC)."]}